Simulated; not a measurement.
{"material": "amorphous SiO₂/largely crystalline HfO₂ with an oxide layer of 75% Ca and 25% Li", "family": "dipole layers between amorphous silica and largely crystalline hafnia", "design": {"dopant": "Ca", "codopant": "Li", "share": 25}, "added_cations_1e14_per_cm2": {"Ca": 5.44, "Li": 1.81}, "method": "Learned potentials made this structure. NEP89 quenched the two films, and PET-MAD relaxed them, and then, with every mass set to 25 u, melted the middle of the stack at 5000 K, held it at 3200 K for 4.5 ps, cooled it to 1400 K in 9 ps and then to 100 K, and relaxed it. r²SCAN at 500 eV (PAW, Γ point, dipole correction) then relaxed it for up to 12 steps, towards 0.12 eV/Å. Atoms tagged 0 stayed where the potentials put them, and those tagged 2 moved as one body. The undoped stacks' and crystalline oxides' values were calculated beforehand in the DFT code, with the same PAW files. A threshold shift is the vacuum step of a blank, which is the same stack with a layer of HfO₂, less this stack's.", "check_against_measurements": "This method missed its check: for six elements, differences between mean shifts were 0.32 V off, where 0.25 was allowed and predicting no change gives 0.44. That supports a large change's direction, and not its size. The other quantities are unchecked. No measured shift was compared for Ca. No measured shift was compared for Li.", "limits": "There is no silicon channel, gate metal or fixed charge, and the layer was put at the interface by hand. The potentials have no explicit long-range electrostatics. PET-MAD's energies favour large dipoles more than r²SCAN's do, so it probably exaggerates differences between layers. The slab's free faces can set its gap. The melt's height is fixed by an assumed volume for each oxide, which the added thickness mostly repeats.", "note": "This is one small glass. Its step scatters from glass to glass by 0.6 to 1.2 V, depending on the layer, so only the mean of many is a prediction. A state's shares are as the DFT code divides it among the atoms, and another division would give other shares.", "zero_of_the_shifts": "The blank only adds HfO₂ to HfO₂, which should shift nothing, yet its vacuum step lies 0.26 ± 0.05 V from that of the stack with no layer, for an unknown cause. So the zero of these shifts is unsure by about that much, and those from the blank were mostly more negative than the measured ones.", "threshold_shift_of_all_cells_V": {"mean": -0.834, "standard_error": 0.082, "cells": 124, "mean_from_the_stack_with_no_layer": -0.563}, "r2SCAN": {"vacuum_step_hafnia_less_silica_eV": -0.224, "slab_gap_eV": 4.168, "highest_filled_state_shares": {"O": 0.93, "Si": 0.0, "Hf": 0.04, "Ca": 0.02, "Li": 0.0}, "lowest_empty_state_shares": {"O": 0.66, "Si": 0.19, "Hf": 0.02, "Ca": 0.07, "Li": 0.05}, "threshold_shift_V": -0.946, "largest_force_left_eV_per_angstrom": 0.217, "dopants": {"Ca": {"effective_coordination_number": 4.73, "oxygen_bond_angstrom": 2.325, "share_of_its_oxygens_on_Si": 0.43, "share_of_its_oxygens_on_Hf": 0.61}, "Li": {"effective_coordination_number": 2.94, "oxygen_bond_angstrom": 1.997, "share_of_its_oxygens_on_Si": 1.0, "share_of_its_oxygens_on_Hf": 0.0}}, "Si_O_Si_bridges": 45, "oxygens_on_one_Si": 7, "O_O_bonds": 0}, "structure_from_the_learned_potentials": {"cell_angstrom": [10.5, 10.5, 28.0], "elements": "O O O O O Si Si O O O O O O O Si O O Si O O O Si Si Si Si O O Si O O O Si O Si O O O O O O O Si O O O Si O Si O O Si Si O O Si O Si O O Si Si O O O Si O Si O O Si O Si Hf Hf Hf Hf Hf O O O O Hf O O Hf O Hf Hf Hf O O O O Hf O Hf O O O O O O O O O O O O O O O Hf Hf O Hf O Hf O O O Hf O Hf O O O O Hf O Hf O Hf Hf Hf O O O O O O O O O Hf O O O O Ca Ca Ca Li O Ca Ca Li O Ca O", "tags": "111011110011111000011110100010110000011011011000010000010010110001100001212121212122212122111222111222212211211212212212111122111111212212212211111111111111111", "positions_angstrom": [[1.48, 8.745, 13.213], [2.899, 7.341, 10.348], [2.062, 4.634, 10.154], [6.349, 4.383, 5.83], [7.019, 8.712, 9.618], [3.8, 7.011, 11.668], [1.952, 4.677, 11.798], [5.393, 6.673, 11.576], [3.03, 7.819, 6.182], [0.044, 4.913, 8.561], [10.071, 0.288, 10.135], [7.468, 4.624, 11.304], [8.262, 9.782, 11.712], [5.0, 4.413, 10.702], [2.68, 9.499, 12.454], [4.617, 9.996, 6.351], [5.6, 1.878, 5.836], [1.66, 4.864, 8.617], [2.139, 3.711, 7.585], [2.964, 5.844, 12.382], [8.159, 7.197, 11.758], [7.911, 3.113, 10.778], [2.49, 8.711, 9.535], [7.954, 4.515, 6.094], [6.192, 5.56, 10.689], [3.749, 8.804, 8.531], [10.024, 2.492, 7.516], [2.183, 3.877, 5.964], [6.806, 2.698, 9.715], [4.959, 3.397, 7.91], [10.22, 0.668, 12.915], [9.352, 0.542, 11.616], [3.728, 3.622, 5.534], [8.817, 10.15, 6.23], [9.662, 0.844, 5.499], [1.021, 2.878, 5.368], [1.15, 9.013, 8.529], [5.286, 2.444, 12.7], [6.47, 6.245, 9.245], [2.187, 6.271, 8.022], [0.508, 4.775, 12.43], [4.422, 3.141, 11.53], [5.723, 0.973, 8.309], [9.57, 8.304, 9.864], [2.425, 9.737, 10.82], [6.803, 7.678, 8.381], [1.872, 5.429, 5.555], [10.202, 9.527, 9.013], [5.679, 7.827, 7.212], [3.32, 0.316, 13.054], [5.149, 3.364, 6.282], [10.038, 2.383, 5.888], [9.385, 9.998, 7.732], [8.171, 4.303, 7.71], [5.798, 0.552, 6.727], [4.349, 2.033, 10.278], [9.48, 3.697, 8.458], [8.848, 3.365, 5.348], [8.238, 1.874, 11.774], [4.233, 8.568, 7.017], [8.209, 8.43, 10.77], [9.295, 3.28, 9.985], [7.244, 10.468, 6.347], [8.555, 5.945, 5.578], [9.135, 7.288, 6.297], [2.925, 3.352, 12.167], [5.398, 2.343, 9.05], [8.223, 7.359, 7.656], [0.26, 7.228, 6.475], [1.817, 6.752, 6.51], [8.934, 8.699, 5.496], [1.331, 8.062, 14.728], [0.898, 1.399, 22.216], [5.216, 4.828, 18.474], [3.493, 3.149, 21.131], [10.094, 8.409, 18.556], [8.741, 6.649, 21.107], [3.75, 1.388, 16.784], [2.376, 4.898, 20.835], [6.23, 6.683, 18.514], [7.621, 4.9, 20.823], [2.34, 3.165, 17.192], [4.864, 3.153, 22.604], [7.306, 10.143, 22.641], [6.158, 1.398, 22.227], [8.951, 10.151, 18.994], [3.494, 6.651, 21.128], [7.868, 3.188, 17.067], [8.739, 10.149, 21.106], [2.05, 3.147, 22.652], [1.268, 4.955, 16.941], [0.998, 6.946, 18.338], [7.126, 6.88, 15.03], [6.158, 4.899, 22.224], [10.108, 3.149, 22.582], [0.902, 4.896, 22.218], [1.709, 3.035, 15.196], [6.54, 1.572, 16.65], [6.575, 4.778, 16.88], [4.903, 1.405, 20.645], [4.903, 8.399, 20.644], [7.307, 6.649, 22.638], [2.049, 6.649, 22.644], [3.727, 10.209, 18.962], [7.622, 8.398, 20.82], [10.15, 1.402, 20.626], [3.74, 3.105, 18.904], [9.006, 3.21, 18.847], [10.151, 8.403, 20.628], [6.309, 3.102, 18.716], [6.27, 8.546, 16.781], [6.16, 8.396, 22.222], [7.596, 6.64, 16.926], [7.306, 3.15, 22.64], [0.902, 8.4, 22.215], [3.74, 6.609, 18.963], [3.491, 10.152, 21.127], [4.862, 10.152, 22.599], [8.879, 8.404, 16.954], [2.047, 10.15, 22.648], [2.488, 10.215, 17.293], [9.004, 6.638, 19.007], [5.158, 1.483, 18.395], [6.24, 10.256, 18.585], [10.109, 6.65, 22.582], [4.862, 6.651, 22.604], [1.257, 1.348, 17.054], [5.136, 8.471, 18.502], [2.576, 7.076, 15.184], [2.63, 6.506, 17.222], [3.815, 4.846, 16.955], [10.348, 4.995, 18.479], [8.739, 3.15, 21.108], [10.368, 1.353, 18.557], [2.375, 1.401, 20.832], [10.15, 4.897, 20.63], [9.1, 1.252, 17.042], [2.377, 8.403, 20.834], [4.901, 4.904, 20.645], [0.983, 9.944, 18.598], [10.106, 10.155, 22.581], [7.622, 1.398, 20.829], [1.38, 9.373, 15.737], [7.653, 10.191, 16.98], [3.918, 8.367, 12.582], [7.859, 10.241, 14.972], [9.11, 5.101, 16.895], [0.972, 3.193, 18.697], [5.032, 7.775, 15.03], [8.571, 8.277, 14.001], [10.44, 1.312, 15.086], [4.643, 0.656, 11.728], [3.656, 8.424, 17.057], [7.275, 1.718, 14.117], [3.444, 2.143, 14.261], [9.369, 5.694, 11.731], [8.711, 3.035, 15.16], [0.046, 4.782, 14.9], [10.474, 7.204, 14.687]]}, "structure_after_r2SCAN": {"cell_angstrom": [10.5, 10.5, 28.0], "elements": "O O O O O Si Si O O O O O O O Si O O Si O O O Si Si Si Si O O Si O O O Si O Si O O O O O O O Si O O O Si O Si O O Si Si O O Si O Si O O Si Si O O O Si O Si O O Si O Si Hf Hf Hf Hf Hf O O O O Hf O O Hf O Hf Hf Hf O O O O Hf O Hf O O O O O O O O O O O O O O O Hf Hf O Hf O Hf O O O Hf O Hf O O O O Hf O Hf O Hf Hf Hf O O O O O O O O O Hf O O O O Ca Ca Ca Li O Ca Ca Li O Ca O", "tags": "111011110011111000011110100010110000011011011000010000010010110001100001212121212122212122111222111222212211211212212212111122111111212212212211111111111111111", "positions_angstrom": [[1.212, 8.79, 12.851], [2.761, 7.433, 10.353], [2.126, 4.681, 10.123], [6.349, 4.383, 5.83], [7.019, 8.834, 9.497], [3.721, 7.133, 11.638], [1.94, 4.777, 11.757], [5.318, 6.935, 11.543], [3.03, 7.819, 6.182], [0.044, 4.913, 8.561], [10.006, 0.269, 10.103], [7.605, 4.63, 11.344], [8.274, 9.641, 11.718], [5.186, 4.624, 10.923], [2.481, 9.617, 12.344], [4.617, 9.996, 6.351], [5.6, 1.878, 5.836], [1.66, 4.864, 8.617], [2.139, 3.711, 7.585], [2.923, 5.952, 12.363], [7.801, 7.025, 11.39], [7.915, 3.125, 10.767], [2.481, 8.787, 9.508], [7.954, 4.515, 6.094], [6.418, 5.863, 10.867], [3.749, 8.804, 8.531], [10.024, 2.492, 7.516], [2.183, 3.877, 5.964], [6.806, 2.766, 9.691], [4.959, 3.397, 7.91], [10.202, 0.681, 12.804], [9.272, 0.499, 11.572], [3.728, 3.622, 5.534], [8.817, 10.15, 6.23], [9.662, 0.844, 5.499], [1.021, 2.878, 5.368], [1.15, 9.013, 8.529], [5.141, 2.442, 12.657], [6.464, 6.309, 9.262], [2.187, 6.271, 8.022], [0.45, 4.874, 12.267], [4.448, 3.337, 11.515], [5.723, 0.973, 8.309], [9.557, 8.277, 9.856], [2.466, 9.916, 10.699], [6.803, 7.678, 8.381], [1.872, 5.429, 5.555], [10.202, 9.527, 9.013], [5.679, 7.827, 7.212], [3.023, 0.42, 13.046], [5.149, 3.364, 6.282], [10.038, 2.383, 5.888], [9.385, 9.998, 7.732], [8.171, 4.303, 7.71], [5.798, 0.552, 6.727], [4.311, 2.249, 10.233], [9.48, 3.697, 8.458], [8.848, 3.365, 5.348], [8.145, 1.789, 11.684], [4.233, 8.568, 7.017], [8.132, 8.42, 10.642], [9.308, 3.222, 9.966], [7.244, 10.468, 6.347], [8.555, 5.945, 5.578], [9.135, 7.288, 6.297], [2.923, 3.488, 12.136], [5.415, 2.366, 9.043], [8.223, 7.359, 7.656], [0.26, 7.228, 6.475], [1.817, 6.752, 6.51], [8.934, 8.699, 5.496], [0.915, 8.164, 14.36], [0.341, 1.578, 21.833], [4.713, 4.991, 18.13], [2.936, 3.329, 20.748], [9.588, 8.58, 18.169], [8.184, 6.829, 20.724], [3.287, 1.525, 16.442], [1.819, 5.077, 20.452], [5.698, 6.826, 18.21], [7.064, 5.08, 20.44], [1.854, 3.352, 16.886], [4.306, 3.333, 22.221], [6.748, 10.323, 22.258], [5.6, 1.577, 21.844], [8.41, 10.306, 18.593], [2.936, 6.83, 20.745], [7.4, 3.379, 16.7], [8.182, 10.328, 20.724], [1.493, 3.326, 22.269], [0.784, 5.115, 16.609], [0.473, 7.115, 17.961], [6.662, 7.001, 14.742], [5.601, 5.078, 21.841], [9.551, 3.328, 22.2], [0.345, 5.076, 21.834], [1.359, 3.205, 14.882], [6.079, 1.761, 16.28], [6.09, 4.947, 16.548], [4.346, 1.585, 20.262], [4.346, 8.579, 20.261], [6.75, 6.829, 22.255], [1.491, 6.829, 22.261], [3.196, 10.37, 18.594], [7.065, 8.578, 20.437], [9.593, 1.582, 20.243], [3.221, 3.274, 18.544], [8.481, 3.38, 18.47], [9.594, 8.582, 20.245], [5.796, 3.269, 18.366], [5.849, 8.667, 16.529], [5.602, 8.576, 21.839], [7.104, 6.791, 16.66], [6.749, 3.33, 22.257], [0.345, 8.58, 21.832], [3.208, 6.807, 18.601], [2.934, 10.332, 20.744], [4.305, 10.332, 22.216], [8.444, 8.567, 16.51], [1.49, 10.329, 22.265], [1.997, 10.36, 16.929], [8.451, 6.831, 18.604], [4.654, 1.659, 18.051], [5.715, 10.445, 18.232], [9.552, 6.83, 22.199], [4.305, 6.83, 22.221], [0.807, 1.525, 16.744], [4.62, 8.634, 18.167], [2.125, 7.179, 14.858], [2.132, 6.674, 16.872], [3.328, 5.023, 16.612], [9.841, 5.178, 18.121], [8.182, 3.329, 20.725], [9.865, 1.52, 18.191], [1.818, 1.581, 20.45], [9.593, 5.077, 20.247], [8.639, 1.405, 16.651], [1.82, 8.582, 20.451], [4.344, 5.083, 20.262], [0.462, 10.103, 18.205], [9.549, 10.334, 22.198], [7.064, 1.578, 20.446], [0.901, 9.461, 15.382], [7.155, 10.365, 16.676], [3.726, 8.51, 12.542], [7.265, 10.327, 14.671], [8.632, 5.276, 16.537], [0.438, 3.369, 18.345], [4.625, 7.939, 14.766], [8.157, 8.432, 13.974], [10.117, 1.591, 14.799], [4.219, 0.848, 11.624], [3.196, 8.593, 16.683], [6.906, 1.818, 13.906], [3.241, 2.286, 14.186], [9.386, 5.722, 11.565], [8.347, 3.234, 14.837], [-0.342, 4.936, 14.588], [10.071, 7.299, 14.228]]}, "run_times": ["melt and quench of 2 cells with the learned potential PET-MAD, 64 runs (159 atoms): 1,928 to 5,851 s each on 4 vCPUs (AMD EPYC, Intel Xeon).", "r²SCAN relaxation, 124 runs (159 atoms): 124 to 1,254 s each on 16 vCPUs (AMD EPYC, Intel Xeon).", "HSE06 single point, 4 runs (159 atoms): 362 to 1,818 s each on 16 vCPUs (AMD EPYC, Intel Xeon)."]}